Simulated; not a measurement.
{"formula": "Pd9Pt2Au", "space_group": "P4/mmm", "property": "plasma frequency and Fermi velocity", "method": {"name": "r²SCAN", "program": "The DFT code and BoltzTraP2 26.3.1", "known_error": "In our tests on 28 metals, its plasma frequencies missed the measured ones by 13% in the median and were mostly too high, most of all in the magnets Fe and FeSn, at 1.7 and 2.6 times the measured."}, "notes": ["The sums over the Fermi surface are at 300 K, without spin–orbit coupling. The plasma frequency is Drude's, unscreened. All electrons are taken to have one mean free path λ, which isn't calculated. Correlations that make electrons heavier are left out.", "These are the figures of the magnetic order that is given, and can change much with that order.", "The remaining notes are on the crystal's structure and ground state.", "The magnetic orders were compared without spin–orbit coupling, which is strong on Pt, and can change which is lowest."], "caution": "Some of these results are doubtful; see the notes after them.", "values": {"plasma_frequency_eV": 5.49, "rms_fermi_velocity_1e5_m_per_s": 3.29, "resistivity_times_mean_free_path_1e-16_ohm_m2": 7.11, "lowest_plasma_frequency_eV": 5.25, "highest_plasma_frequency_eV": 5.61, "resistivity_times_mean_free_path_along_best_axis_1e-16_ohm_m2": 6.79, "resistivity_times_mean_free_path_along_worst_axis_1e-16_ohm_m2": 7.87, "spin_polarisation_of_current_percent": 7}, "structure": {"cell": {"a": 3.93, "c": 11.799}, "sites": [["Pd", "1a", 0, 0, 0], ["Pd", "2e", 0, 0.5, 0.5], ["Pd", "2g", 0, 0, 0.3348], ["Pd", "4i", 0, 0.5, 0.1703], ["Pt", "2h", 0.5, 0.5, 0.336], ["Au", "1c", 0.5, 0.5, 0]], "relaxed_in": "r²SCAN", "starting_structure": "a calculated one from the Alexandria database"}, "ground_state": {"method": "r²SCAN", "program": "dft", "energy_above_hull_meV_per_atom": 7, "magnetic_order": "ferromagnetic", "kind_of_order_is_decided_in_this_method": false}, "notes_on_the_results": {"notes": ["The plasma frequency is 5.61 eV in the ab plane and 5.25 along c, with a root mean square of 5.49.", "The resistivity times λ is 6.79 × 10⁻¹⁶ Ω m² in the ab plane and 7.87 along c, with a harmonic mean of 7.11.", "The mean plasma frequency is 4.01 eV for the majority spin and 3.76 eV for the minority spin, which add in squares. In these sums the two spins have 0.50 and 1.12 states per eV and atom, with root-mean-square velocities of 4.33 and 2.70 × 10⁵ m/s. With one relaxation time, the current's spin polarisation is 7%, in favour of the majority spin.", "A check of the slopes at some points suggests that the interpolation makes the plasma frequency about 4% too low.", "The remaining notes are on the crystal's structure and ground state.", "The magnetic order is undecided, since the lowest states are too close to rank with confidence. DFT often gives a metal weak moments that the real one lacks, so this one's may not be real.", "Spin–orbit coupling takes the ground state's largest spin moment from 0.49 to 0.21 μB."]}, "run_times": {"this_property": ["r²SCAN single point with band energies, 73 runs (12 atoms, 486 k-points, spin-polarised): from 18 s (bands at 56 k-points) to 1.8 min (bands at 242 k-points) on 16 vCPUs, summing to 59 min.", "BoltzTraP2, band interpolation and Boltzmann transport, 5 runs (12 atoms): from 20 s (32 bands, 56 irreducible k-points) to 68 s (33 bands, 1,800 irreducible k-points) on 4 vCPUs (Intel Xeon), summing to 3.1 min.", "BoltzTraP2, band interpolation and Boltzmann transport, 2 runs (12 atoms, 32 bands): 2.5 min (5,000 irreducible k-points) and 17 min (13,311 irreducible k-points) on 32 vCPUs (AMD EPYC).", "Together these used 27 vCPU-hours."]}}